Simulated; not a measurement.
{"material": "amorphous Ta₂O₅", "defect": "S in place of Ta", "method": "These results are calculated by density functional theory, in the hybrid HSE06 unless a key names another functional. The film is modelled by 6 periodic cells, with no surface, which were chosen from 8 for a low energy and a wide gap. First the learned potential PET-MAD-S 1.6 quenched them from the melt at about 70 K/ps, with springs to keep hot anions from pairing. r²SCAN then aged each by keeping whichever of over 100 local disturbances lowered it, and r²SCAN+rVV10 relaxed it to zero stress. Plain r²SCAN then relaxed its atoms once more. Each site is a random Ta atom of a cell. The film only relaxes about the defect, and isn't melted or annealed with it, so an impurity that was there during growth may be bonded otherwise. Our plane-wave PAW DFT code relaxed each charge at fixed volume and spin, first in r²SCAN (500 eV) from distorted starts and from the neighbouring charges' structures, and then in HSE06 (450 eV) from the best of those, at Γ. Spin–orbit coupling and zero-point motion are left out. Charged cells have Kumagai and Oba's correction, and vertical levels that of Gake et al., both in our own code, with the film's dielectric constants from perturbation theory in r²SCAN, at Γ in one to three of its cells.", "known_error": "In our tests, mostly on vacancies, H and main-group guests in oxides and nitrides, a site's thermodynamic level in HSE06 moved by 0.05 eV in VASP at the same structures (root mean square), by 0.2 in a cell four times as large, and by 0.2 with 60% more starts, which moved a mean of six sites by 0.1. Most hardly moved, and a few by 1 eV or more. Those starts moved HSE06's vertical levels by 0.4 eV, and formation energies in both HSE06 and r²SCAN by 0.2, apart from two sites in Si₃N₄. Where we compared them, HSE06's gaps of such cells lay from about 1.5 eV under measured ones (SiO₂ and AlN) to about 1 over (Nb₂O₅), so whether a level near an edge is in a real film's gap isn't settled.", "check_against_measurements": "In HSE06, eleven vertical levels in amorphous oxides were 0.9 eV from measured absorption, photoemission and detrapping energies (root mean square), which misses our bar of 0.6, though an absorption also has the attraction that these leave out. The error in a change was 1.2 eV, against 2.1 for predicting none. HSE06's thermodynamic levels in two silicate glasses failed against redox potentials in melts: under 80% of pairs were in order, and changes were worse than predicting none. A melt compensates each charge and these cells don't, and the errors follow the defect's charge, by about 1 eV for each unit.", "definitions": "A level is the Fermi level at which two relaxed charges are equal in energy, whatever barrier lies between them. A vertical level keeps the atoms of its first charge, and has no attraction between electron and hole. Each method's edges are its own highest filled and lowest empty levels of the same cell with nothing added. They can be tail states, and they and the film's own traps can lie on the miscoordinated atoms that a fast quench leaves. U is the level at which a charge gains an electron less that at which it loses one. It is given only at sites where every carrier is on or beside the defect, and the spin on the S changes in both steps with no bond between anions made or broken, so its mean needn't be the difference of the mean levels. A carrier counts as spread if under about half of it lies in a sphere of 15 atoms' volume. So small a cell can't hold a shallow, hydrogen-like state. A state with no unpaired electron is spin-restricted. Each method has its own state of each charge, which is the lowest that it found, except that one with a spread carrier has to be 0.7 eV lower to count, and one with a carrier trapped elsewhere 0.5 eV. Charges that weren't tried can be lower, as the film itself can trap further carriers. A bond is any contact within 0.45 Å of the covalent radii's sum that no third atom bridges at over 80°. Formation energies have the Fermi level at the method's own valence edge, and exchange atoms with orthorhombic S₈ and bcc Ta. They leave out what the glass itself gained, where undoing the defect shows a gain. If the S held all the change, its formal valence would be the charge plus 5. An atom's spin or share is that in its Voronoi cell.", "charges_tried": ["+1", "0", "−1"], "site": "1 of 6", "place_angstrom": [-0.04, 2.52, 2.77], "bonds_of_the_Ta_that_was_there_in_r2scan": "O at 1.89, O at 1.94, O at 2.01, O at 2.01, O at 2.03, O at 2.05 Å", "the_host_cells_atoms_by_number_of_bonds_in_r2scan": {"O": {"2": 53, "3": 22}, "Ta": {"5": 9, "6": 20, "7": 1}}, "structure_before_relaxing_made_from_the_r2scan_host": {"lattice_angstrom": [[11.413, -0.349, -0.217], [-0.349, 11.32, 0.13], [-0.217, 0.13, 11.125]], "positions_angstrom": {"O1": [8.39, 8.03, 9.64], "O2": [5.21, 3.06, 1.51], "O3": [7.69, 10.3, 8.72], "O4": [4.25, 1.83, 8.13], "O5": [6.27, 1.08, 4.28], "O6": [5.85, 6.81, 9.1], "O7": [4.13, 5.44, 6.31], "O8": [10.69, 1.02, 4.06], "O9": [8.63, 0.53, 6.04], "O10": [5.92, 9.08, 10.5], "O11": [3.2, 9.25, 10.87], "O12": [-0.06, 3.34, 7.17], "O13": [9.57, 10.36, 0.02], "O14": [6.86, 10.73, 1.04], "O15": [0.57, 10.47, 2.25], "O16": [1.5, 1.7, 1.94], "O17": [8.65, 8.27, 1.44], "O18": [6.28, 3.87, 9.94], "O19": [6.14, 5.51, 0.68], "O20": [3.11, 7.39, 8.04], "O21": [9.28, 5.94, 2.8], "O22": [1.87, -0.03, 10.65], "O23": [9.98, 3.54, 9.46], "O24": [7.25, 4.32, 3.04], "O25": [9.88, 3.52, 2.8], "O26": [8.43, 2.85, 4.96], "O27": [3.79, 1.83, 3.54], "O28": [4.26, 0.06, 5.82], "O29": [0.79, 9.4, 8.11], "O30": [2.76, 4.32, 2.14], "O31": [4.85, 0.27, 10.2], "O32": [7.99, 2.65, 7.74], "O33": [5.07, 8.6, 1.82], "O34": [8.62, 4.3, 0.26], "O35": [10.56, 4.83, 5.13], "O36": [10.38, 7.06, 7.51], "O37": [-0.1, 9.56, 10.89], "O38": [4.64, -0.11, 1.82], "O39": [7.36, 7.9, 7.12], "O40": [9.51, 7.58, 5.26], "O41": [2.03, 5.76, 4.74], "O42": [10.84, 8.05, 3.03], "O43": [1.51, 5.67, 7.2], "O44": [3.31, 2.27, -0.01], "O45": [3.38, 6.04, 10.67], "O46": [-0.06, 10.22, 5.11], "O47": [5.37, 9.81, 4.08], "O48": [7.79, 2.05, 1.37], "O49": [1.08, 4.5, 9.56], "O50": [0.58, 5.94, 2.25], "O51": [5.66, 3.14, 6.14], "O52": [4.26, 6.37, 3.05], "O53": [8.23, 5.36, 8.29], "O54": [10.3, 0.76, 1.53], "O55": [6.51, 0.71, 7.27], "O56": [1.75, 1.97, 8.68], "O57": [1.31, 8.18, 5.63], "O58": [0.87, 3.44, 4.14], "O59": [4.16, 7.89, 5.22], "O60": [0.0, 1.75, 10.65], "O61": [-0.08, 3.71, 1.16], "O62": [7.08, 7.5, 3.71], "O63": [2.76, 10.75, 8.67], "O64": [1.24, 7.51, 9.92], "O65": [10.34, 6.47, 0.13], "O66": [8.16, 1.45, 9.95], "O67": [2.15, 7.98, 2.87], "O68": [8.76, 9.84, 3.85], "O69": [7.89, 5.47, 5.55], "O70": [9.85, 9.88, 6.76], "O71": [5.2, 9.53, 7.87], "O72": [10.32, 0.97, 8.2], "O73": [2.59, 10.44, 4.03], "O74": [3.85, 4.58, 8.75], "O75": [2.52, 3.27, 6.22], "Ta76": [1.1, 9.34, 3.69], "Ta77": [3.37, 2.61, 1.91], "Ta78": [4.61, 0.02, 3.74], "Ta79": [1.64, 9.44, 9.86], "Ta80": [3.16, 1.22, 9.7], "Ta81": [8.88, 4.51, 4.22], "Ta82": [5.29, 7.96, 3.55], "Ta83": [5.01, 10.03, 0.52], "Ta84": [5.13, 5.49, 10.12], "Ta85": [-0.27, 8.85, 6.7], "Ta86": [9.63, 10.88, 5.09], "Ta87": [9.72, 8.22, -0.1], "Ta88": [4.08, 3.7, 7.03], "Ta89": [6.92, 3.82, 1.33], "Ta90": [2.92, 6.97, 6.23], "Ta91": [0.11, 2.85, 9.08], "Ta92": [0.8, 4.33, 5.88], "Ta93": [10.36, 4.92, 1.32], "Ta94": [4.39, 11.24, 7.65], "Ta95": [8.16, 3.8, 9.28], "Ta96": [2.38, 6.06, 2.94], "Ta97": [8.63, 6.63, 6.84], "Ta98": [8.56, 0.57, 0.56], "Ta99": [8.53, 0.69, 8.09], "Ta100": [6.61, 8.67, 8.83], "Ta101": [0.32, 0.05, 0.55], "Ta102": [9.0, 7.9, 3.32], "Ta103": [2.12, 6.02, 9.21], "Ta104": [7.01, 1.89, 5.72], "S105": [-0.04, 2.52, 2.77]}}, "gap_in_hse06_ev": 4.85, "gap_in_r2scan_ev": 3.75, "levels": [{"charges": "+1/0", "above_valence_edge_in_hse06_ev": 4.45, "below_conduction_edge_in_hse06_ev": 0.41, "above_valence_edge_in_r2scan_ev": 3.95, "notes_on_hse06": ["Here a carrier lies mainly on the film's atoms beyond the defect's first neighbours at charge 0, in a trap that the film has anyway or that the defect made."]}, {"charges": "0/−1", "above_valence_edge_in_hse06_ev": 1.73, "below_conduction_edge_in_hse06_ev": 3.12, "above_valence_edge_in_r2scan_ev": 0.6, "notes_on_hse06": ["Here a carrier lies mainly on the film's atoms beyond the defect's first neighbours at charge 0, in a trap that the film has anyway or that the defect made."]}, {"charges": "+1/−1", "above_valence_edge_in_hse06_ev": 3.09, "below_conduction_edge_in_hse06_ev": 1.76, "above_valence_edge_in_r2scan_ev": 2.28}], "states_in_hse06": [{"charge": "+1", "unpaired_electrons": 0, "lowest_of_the_charges_tried_at_fermi_levels": "below 3.09 eV", "formation_energy_in_r2scan_ev": 4.91, "correction_included_in_hse06_ev": -0.07, "bonds_of_the_added_S": "O at 1.42, O at 1.47, O at 1.47, O at 1.51 Å", "unpaired_electrons_tried_in_either_method": [0], "starts": {"HSE06": 2, "r²SCAN": 12}, "largest_force_ev_per_angstrom": 0.029, "relaxed_positions_of_atoms_that_moved_over_0.15_angstrom": {"O2": [5.99, 2.8, 2.36], "O3": [7.72, 10.14, 8.39], "O5": [6.18, 0.92, 4.34], "O6": [5.86, 6.79, 9.28], "O7": [4.2, 5.39, 6.46], "O8": [10.98, 1.02, 4.09], "O9": [8.68, 0.6, 5.89], "O10": [5.96, 9.25, 10.4], "O11": [3.12, 9.35, 10.98], "O12": [-0.08, 3.43, 7.39], "O13": [9.42, 10.24, -0.27], "O15": [0.97, 10.83, 2.11], "O16": [0.76, 2.15, 2.33], "O17": [8.39, 7.93, 1.3], "O18": [5.94, 4.0, 8.54], "O19": [5.41, 4.3, 0.62], "O21": [9.71, 6.23, 3.17], "O22": [1.72, 0.11, 10.58], "O23": [9.75, 3.64, 9.66], "O24": [7.68, 4.79, 2.75], "O25": [9.44, 4.3, 0.97], "O26": [8.24, 2.96, 4.61], "O27": [3.7, 1.68, 3.32], "O28": [4.1, 0.01, 5.84], "O30": [3.13, 4.28, 2.44], "O31": [4.82, 0.34, 10.36], "O32": [8.08, 2.6, 7.47], "O33": [5.22, 8.54, 1.8], "O34": [7.43, 4.52, -0.62], "O35": [10.78, 4.68, 5.13], "O38": [4.7, -0.28, 1.91], "O39": [7.25, 7.81, 7.03], "O40": [9.64, 7.78, 5.19], "O42": [10.56, 8.7, 2.33], "O43": [1.53, 5.65, 7.4], "O44": [3.59, 2.18, 0.29], "O45": [3.53, 6.14, 10.63], "O46": [-0.02, 10.08, 4.94], "O48": [8.08, 2.12, 1.08], "O49": [0.72, 4.78, 10.0], "O50": [0.83, 5.38, 1.69], "O51": [5.61, 3.05, 6.0], "O52": [4.0, 6.64, 2.97], "O53": [8.44, 5.41, 8.0], "O54": [10.09, 0.22, 1.56], "O56": [1.71, 2.34, 9.14], "O57": [1.38, 8.05, 5.88], "O58": [1.07, 3.17, 4.44], "O59": [4.24, 7.78, 5.28], "O60": [-0.24, 1.81, 10.89], "O61": [-1.03, 3.43, 3.29], "O65": [10.52, 6.56, -0.21], "O66": [7.98, 1.19, 9.76], "O67": [1.54, 7.74, 2.89], "O69": [8.21, 5.47, 5.36], "O70": [9.98, 10.03, 6.68], "O73": [2.63, 10.1, 3.98], "O74": [3.61, 4.53, 8.9], "O75": [2.59, 3.28, 6.47], "Ta76": [0.98, 9.47, 3.39], "Ta77": [4.18, 2.84, 1.96], "Ta81": [9.19, 4.57, 4.03], "Ta84": [5.16, 5.21, 9.97], "Ta88": [4.26, 3.69, 7.18], "Ta89": [7.3, 3.81, 1.27], "Ta91": [-0.08, 2.83, 9.23], "Ta92": [0.95, 4.32, 6.16], "Ta93": [10.95, 4.81, 0.14], "Ta95": [7.97, 3.91, 8.83], "Ta97": [8.69, 6.79, 6.6], "Ta98": [8.54, 0.42, 0.46], "Ta99": [8.46, 0.57, 8.01], "Ta101": [0.11, -0.01, 0.59], "Ta102": [8.99, 7.95, 3.17], "Ta103": [2.18, 6.09, 9.35], "Ta104": [7.05, 1.92, 5.58], "S105": [0.11, 2.54, 3.52]}}, {"charge": "0", "unpaired_electrons": 1, "carriers": "some trapped elsewhere in the film", "formation_energy_in_r2scan_ev": 8.86, "bonds_of_the_added_S": "O at 1.41, O at 1.47, O at 1.47, O at 1.51 Å", "atoms_with_most_spin": [{"atom": "Ta91", "spin": 0.35, "from_the_added_atom_angstrom": 5.3, "bonds": "O at 1.88, O at 1.96, O at 1.99, O at 2.01, O at 2.06, O at 2.21 Å"}, {"atom": "Ta93", "spin": 0.22, "from_the_added_atom_angstrom": 4.1, "bonds": "O at 1.81, O at 1.87, O at 1.88, O at 2.12, O at 2.32 Å"}], "other_minima": [{"uncorrected_energy_over_this_in_hse06_ev": 0.28, "unpaired_electrons": 1}, {"uncorrected_energy_over_this_in_hse06_ev": 0.53, "unpaired_electrons": 1, "carriers": "on or beside the defect"}], "unpaired_electrons_tried_in_either_method": [1], "starts": {"HSE06": 3, "r²SCAN": 21}, "largest_force_ev_per_angstrom": 0.036, "relaxed_positions_of_atoms_that_moved_over_0.15_angstrom": {"O2": [6.03, 2.79, 2.36], "O3": [7.74, 10.14, 8.37], "O5": [6.2, 0.91, 4.35], "O6": [5.86, 6.81, 9.27], "O7": [4.19, 5.4, 6.44], "O8": [10.94, 1.04, 4.13], "O9": [8.67, 0.6, 5.9], "O10": [6.01, 9.27, 10.41], "O12": [-0.06, 3.51, 7.51], "O13": [9.4, 10.16, -0.21], "O14": [6.83, 10.72, 1.22], "O15": [1.01, 10.79, 2.14], "O16": [0.76, 2.14, 2.38], "O17": [8.46, 7.85, 1.26], "O18": [5.91, 4.03, 8.54], "O19": [5.43, 4.28, 0.61], "O21": [9.74, 6.21, 3.16], "O22": [1.74, 0.08, 10.62], "O23": [9.67, 3.68, 9.59], "O24": [7.68, 4.78, 2.73], "O25": [9.43, 4.24, 0.97], "O26": [8.23, 2.97, 4.65], "O27": [3.73, 1.66, 3.34], "O30": [3.15, 4.26, 2.46], "O31": [4.85, 0.33, 10.36], "O32": [8.05, 2.6, 7.49], "O33": [5.21, 8.52, 1.79], "O34": [7.43, 4.55, -0.63], "O35": [10.74, 4.67, 5.17], "O36": [10.37, 7.2, 7.44], "O38": [4.68, -0.3, 1.91], "O39": [7.24, 7.85, 6.98], "O40": [9.66, 7.79, 5.16], "O42": [10.6, 8.7, 2.37], "O43": [1.54, 5.71, 7.37], "O44": [3.63, 2.15, 0.33], "O45": [3.54, 6.17, 10.63], "O46": [-0.02, 10.13, 4.95], "O48": [8.08, 2.08, 1.06], "O49": [0.74, 4.89, 9.92], "O50": [0.86, 5.34, 1.71], "O51": [5.59, 3.04, 6.01], "O52": [4.03, 6.6, 2.98], "O53": [8.39, 5.47, 7.94], "O54": [10.08, 0.16, 1.62], "O56": [1.73, 2.37, 9.25], "O57": [1.38, 8.09, 5.81], "O58": [1.04, 3.17, 4.49], "O60": [-0.27, 1.69, 10.93], "O61": [-1.04, 3.44, 3.31], "O63": [2.77, 10.86, 8.78], "O64": [1.33, 7.65, 9.96], "O65": [10.53, 6.46, -0.29], "O66": [7.95, 1.1, 9.79], "O67": [1.59, 7.74, 2.87], "O69": [8.18, 5.52, 5.33], "O70": [9.96, 10.02, 6.68], "O72": [10.26, 1.08, 8.35], "O73": [2.66, 10.09, 4.02], "O74": [3.6, 4.58, 8.89], "O75": [2.57, 3.29, 6.51], "Ta76": [1.02, 9.45, 3.43], "Ta77": [4.22, 2.83, 1.98], "Ta80": [3.15, 1.24, 9.88], "Ta81": [9.17, 4.57, 4.05], "Ta84": [5.15, 5.25, 9.98], "Ta88": [4.25, 3.71, 7.19], "Ta89": [7.33, 3.79, 1.24], "Ta91": [-0.07, 2.9, 9.4], "Ta92": [0.91, 4.32, 6.22], "Ta93": [10.98, 4.7, 0.16], "Ta95": [7.94, 3.97, 8.8], "Ta97": [8.68, 6.84, 6.57], "Ta98": [8.55, 0.36, 0.48], "Ta101": [0.09, -0.09, 0.64], "Ta102": [9.02, 7.93, 3.14], "Ta103": [2.18, 6.13, 9.32], "S105": [0.09, 2.54, 3.56]}}, {"charge": "−1", "unpaired_electrons": 0, "carriers": "on or beside the defect", "lowest_of_the_charges_tried_at_fermi_levels": "above 3.09 eV", "formation_energy_in_r2scan_ev": 9.46, "correction_included_in_hse06_ev": 0.15, "bonds_of_the_added_S": "O at 1.50, O at 1.51, O at 1.57 Å", "other_minima": [{"uncorrected_energy_over_this_in_hse06_ev": 2.55, "unpaired_electrons": 0, "carriers": "some trapped elsewhere in the film"}], "unpaired_electrons_tried_in_either_method": [0, 2], "starts": {"HSE06": 2, "r²SCAN": 41}, "largest_force_ev_per_angstrom": 0.024, "relaxed_positions_of_atoms_that_moved_over_0.15_angstrom": {"O1": [8.31, 7.9, 9.51], "O2": [6.07, 2.78, 2.32], "O3": [7.75, 10.1, 8.35], "O4": [4.15, 1.8, 8.27], "O5": [6.19, 0.94, 4.32], "O6": [5.81, 6.82, 9.25], "O8": [10.79, 1.12, 4.32], "O9": [8.56, 0.53, 5.87], "O10": [6.07, 9.28, 10.42], "O12": [0.03, 3.49, 7.62], "O13": [9.3, 9.98, 0.0], "O14": [6.82, 10.79, 1.26], "O15": [1.01, 10.87, 2.23], "O16": [0.23, 3.19, 0.29], "O17": [8.5, 7.65, 1.28], "O18": [5.87, 4.03, 8.54], "O19": [5.45, 4.33, 0.63], "O21": [9.8, 6.2, 3.21], "O23": [9.6, 3.59, 9.53], "O24": [7.68, 4.77, 2.77], "O25": [9.38, 4.37, 0.98], "O26": [8.22, 2.97, 4.66], "O27": [3.75, 1.7, 3.26], "O30": [3.14, 4.29, 2.42], "O31": [4.86, 0.31, 10.35], "O32": [7.98, 2.59, 7.47], "O33": [5.27, 8.52, 1.79], "O34": [7.41, 4.56, -0.66], "O35": [10.71, 4.61, 5.24], "O36": [10.36, 7.2, 7.42], "O38": [4.64, -0.35, 1.9], "O39": [7.2, 7.84, 6.96], "O40": [9.65, 7.82, 5.15], "O42": [10.64, 8.72, 2.34], "O44": [3.67, 2.18, 0.31], "O45": [3.51, 6.14, 10.64], "O46": [-0.04, 10.16, 4.97], "O48": [8.14, 2.12, 0.99], "O49": [0.7, 5.01, 9.85], "O50": [0.84, 5.5, 1.83], "O51": [5.57, 3.05, 6.0], "O52": [4.11, 6.59, 2.99], "O53": [8.4, 5.48, 7.92], "O54": [10.18, 0.28, 1.59], "O56": [1.69, 2.29, 9.31], "O57": [1.35, 8.12, 5.77], "O58": [1.04, 3.14, 4.49], "O60": [-0.39, 1.15, 10.56], "O61": [-1.04, 3.47, 3.29], "O63": [2.75, 10.86, 8.79], "O64": [1.37, 7.65, 9.98], "O65": [10.57, 6.4, -0.38], "O66": [7.98, 1.0, 9.8], "O67": [1.7, 7.82, 2.89], "O69": [8.18, 5.52, 5.32], "O70": [9.94, 10.02, 6.7], "O72": [10.2, 1.14, 8.19], "O73": [2.65, 10.17, 4.09], "O74": [3.57, 4.58, 8.89], "O75": [2.57, 3.26, 6.51], "Ta76": [1.04, 9.48, 3.49], "Ta77": [4.27, 2.9, 1.94], "Ta80": [3.14, 1.21, 9.9], "Ta81": [9.2, 4.55, 4.03], "Ta84": [5.12, 5.26, 9.98], "Ta87": [9.62, 7.98, -0.2], "Ta88": [4.24, 3.72, 7.19], "Ta89": [7.38, 3.82, 1.23], "Ta91": [-0.12, 2.79, 9.52], "Ta92": [0.89, 4.27, 6.25], "Ta93": [11.05, 4.62, 0.27], "Ta95": [7.93, 3.98, 8.77], "Ta97": [8.66, 6.84, 6.54], "Ta98": [8.59, 0.35, 0.49], "Ta99": [8.45, 0.58, 8.01], "Ta101": [0.07, -0.29, 0.67], "Ta102": [9.05, 7.92, 3.11], "S105": [0.07, 2.47, 3.55]}}]}